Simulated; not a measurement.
{"formula": "BaPr2CoS5", "space_group": "I4/mcm", "property": "lattice thermal conductivity", "of": {"temperature_K": 300}, "method": {"name": "the phonons' Boltzmann equation with three-phonon, four-phonon and isotope scattering but none by spins, and wave-like tunnelling between branches, on forces from r²SCAN", "program": "Our DFT code, phono3py 4.13 and FourPhonon 1.3, with our own scripts for the force constants", "known_error": "In our test of r²SCAN near 300 K on 44 crystals that are bonded in three dimensions, it lay typically 13% above single crystals' measured values and 50% above polycrystals', and one in ten was off by a factor of 2. None of those was a metal or a magnet, or held hydrogen."}, "notes": ["The conductivity is a mean over directions, for the perfect lattice as it is at 0 K, whether or not that survives to this temperature.", "The force constants were fitted to the forces in 66 randomly displaced supercells, with Born charges found by perturbation theory in our DFT code with PBEsol+U, on the crystal as relaxed in that, with a U of 3.32 eV on Co.", "The forces are those of the antiferromagnetic state that was calculated, at 0 K. Heat that the spins carry is left out, and so is their scattering of phonons. That scattering would lower the lattice's part, above all where the spins are disordered. In our test at 300 K, MnF₂, MnO and MnTe, and NiO and Fe₂O₃ with a U, came out at 0.7 to 1.4 times their measured conductivities, but Cr₂O₃ at 3.4 times.", "The strongest bonds set the cubic forces' share, which says little of a loosely held atom.", "The carriers' medians are weighted by the heat that each mode carries, and that of the free path needn't be the product of the other two. These medians follow whichever modes still carry the heat, so more scattering can raise them.", "Branches are counted from the lowest at each wavevector.", "The phonons' mesh has 490 wavevectors, and a listed mode's share of the heat is that of all its equivalent wavevectors together. The modes nearest Γ also stand for the longer waves that the mesh misses, so their shares, and those of the lowest frequencies, depend on the mesh.", "Tunnelling between branches is in the conductivity, and is left out of the shares of the heat and of the medians.", "The 4f levels of Pr, which scatter phonons and hold heat in a real crystal, are left out.", "An element's sites are numbered in the order in which the structure lists them.", "The heat capacity and the diffusivity too are the vibrations' alone.", "Wavevectors q are in the reciprocal axes of the conventional cell.", "Our tests of these vibrations against measurement had no crystal with a partly filled 4f shell in the core.", "The remaining notes are on the crystal's structure and ground state.", "Pr is calculated as trivalent, with its 4f electrons held in the core, so their moment and levels are left out. Its PAW file is pslibrary's, regenerated with an added f projector that was set by agreement with VASP.", "r²SCAN can choose the wrong magnetic order, or give one to a crystal that really has none."], "caution": "The crystal's structure or ground state is in some doubt; see the notes after the results.", "values": {"conductivity_W_per_m_K": 1.5, "conductivity_by_axis_W_per_m_K": {"a": 1.5, "b": 1.5, "c": 1.5}, "isotopically_pure_conductivity_W_per_m_K": 1.5, "conductivity_in_100_nm_grains_W_per_m_K": 1.2, "conductivity_by_axis_within_one_100_nm_grain_W_per_m_K": {"a": 1.2, "b": 1.2, "c": 1.2}, "frequency_below_which_heat_is_carried_in_100_nm_grains_cm-1": {"50%": 50, "90%": 154}, "percent_of_heat_by_the_lowest_three_branches_in_100_nm_grains": 61, "lattice_thermal_diffusivity_mm2_per_s": 0.93, "isochoric_heat_capacity_MJ_per_m3_K": 1.63, "heat_carriers": {"median_free_path_nm": 17, "median_speed_km_per_s": 2.4, "median_lifetime_ps": 7.2, "percent_of_heat_capacity_that_carries_half_the_heat": 0.64}, "frequency_below_which_heat_is_carried_cm-1": {"50%": 41, "90%": 135}, "percent_of_heat_by_frequency_cm-1": {"0 to 20": 9, "20 to 40": 37, "40 to 60": 24, "60 to 80": 5, "80 to 100": 8, "100 to 120": 5, "120 to 140": 3, "140 to 160": 3, "160 to 180": 2, "180 to 200": 1, "over 200": 4}, "percent_of_heat_by_branch": {"1": 21, "2": 25, "3": 24, "4": 1, "5": 0, "6": 1, "7 to 54": 28}, "modes_that_carry_the_most_heat": [{"branch": 2, "at": "q = (1/7, 0, 0)", "equivalent_wavevectors": 4, "frequency_cm-1": 17, "speed_km_per_s": 2.8, "lifetime_ps": 53, "percent_of_heat": 5.3}, {"branch": 3, "at": "q = (1/7, 0, 0)", "equivalent_wavevectors": 4, "frequency_cm-1": 27, "speed_km_per_s": 4.5, "lifetime_ps": 20, "percent_of_heat": 5.0}, {"branch": 3, "at": "q = (0, 0, 1/5)", "equivalent_wavevectors": 2, "frequency_cm-1": 23, "speed_km_per_s": 4.7, "lifetime_ps": 42, "percent_of_heat": 4.4}, {"branch": 1, "at": "q = (1/7, 0, 1/5)", "equivalent_wavevectors": 8, "frequency_cm-1": 20, "speed_km_per_s": 2.5, "lifetime_ps": 33, "percent_of_heat": 4.0}, {"branch": 3, "at": "q = (1/7, 0, 1/5)", "equivalent_wavevectors": 8, "frequency_cm-1": 36, "speed_km_per_s": 4.4, "lifetime_ps": 10, "percent_of_heat": 3.9}, {"branch": 2, "at": "q = (1/7, 0, 1/5)", "equivalent_wavevectors": 8, "frequency_cm-1": 22, "speed_km_per_s": 2.7, "lifetime_ps": 23, "percent_of_heat": 3.4}, {"branch": 3, "at": "q = (1/7, 1/7, 1/5)", "equivalent_wavevectors": 8, "frequency_cm-1": 46, "speed_km_per_s": 4.2, "lifetime_ps": 7.9, "percent_of_heat": 2.5}, {"branch": 3, "at": "q = (1/7, 1/7, 0)", "equivalent_wavevectors": 4, "frequency_cm-1": 40, "speed_km_per_s": 4.3, "lifetime_ps": 12, "percent_of_heat": 2.3}], "heat_capacity_weighted_anharmonic_linewidth_percent_of_frequency": 3.2, "cubic_forces_at_classical_thermal_displacements_percent_of_harmonic": 18, "four_phonon_percent_of_heat_carrying_phonons_scattering": 9, "tunnelling_percent_of_conductivity": 16}, "structure": {"cell": {"a": 7.923, "c": 13.589}, "sites": [["Ba", "4a", 0, 0, 0.25], ["Pr", "8h", 0.1631, 0.6631, 0], ["Co", "4b", 0, 0.5, 0.25], ["S", "4c", 0, 0, 0], ["S", "16l", 0.1464, 0.6464, 0.3637]], "relaxed_in": "r²SCAN", "starting_structure": "a measured one from the Crystallography Open Database"}, "ground_state": {"method": "r²SCAN", "program": "our DFT code", "energy_above_hull_meV_per_atom": 0, "magnetic_order_without_4f_moments": "antiferromagnetic"}, "notes_on_the_results": {"notes": ["The conductivity would be 9% higher without four-phonon scattering, and unchanged in the relaxation-time approximation.", "Our own correction for the longest sound waves, which phono3py's mesh samples poorly, gives 12% of the conductivity.", "The grains' walls are taken to scatter every phonon. The conductivity in grains includes 0.24 W/(m K) of tunnelling, which was calculated again with the walls' scattering added to the modes' widths. The values by axis within one grain include tunnelling.", "Tunnelling isn't calculated again for the mean values without four-phonon scattering and with one isotope of each element, but is held at 0.24 W/(m K).", "By the fitted force constants, the lowest optical mode at Γ is 64 cm⁻¹, with 68% of its kinetic energy on Ba and 30% on Pr; and the lowest mode of the waves that double the cell, at q = (1/2, 0, 1/2), is 52 cm⁻¹, with 46% of its kinetic energy on Ba, 33% on Pr and 14% on S (10% on S2). A mode can be low because its atoms are heavy, so these shares needn't show which atom is held most loosely.", "A separate calculation of its harmonic spectrum, by frozen waves, found no imaginary mode at its own wavevectors.", "The remaining notes are on the crystal's structure and ground state.", "Without a U, the gap in r²SCAN of a compound with moments on an open d shell can be several times too narrow."]}, "run_times": {"this_property": ["Drawing of randomly displaced supercells: 1 s on 4 vCPUs (AMD EPYC).", "Our DFT code, r²SCAN single point, 70 runs (spin-polarised): from 21 s (54 atoms, 4 k-points) to 2.6 min (90 atoms, 12 k-points) on 16 vCPUs, summing to 65 min.", "Our DFT code, PBEsol+U single point, 5 runs (18 atoms, spin-polarised): from 15 s (16 k-points, light settings) to 73 s (5×5×5 k-mesh) on 4 vCPUs (AMD EPYC), summing to 2.6 min.", "Our DFT code, PBEsol+U search for the lowest filling of the orbitals, 2 runs (18 atoms, 2×2×2 k-mesh, spin-polarised, light settings): 11 to 76 s each on 4 vCPUs (AMD EPYC).", "Our DFT code, PBEsol+U relaxation (18 atoms, 3×3×3 k-mesh, spin-polarised, 7 steps): 2.9 min on 4 vCPUs (AMD EPYC).", "Our DFT code, PBEsol+U single point with band energies, 2 runs (18 atoms, 5×5×5 k-mesh, spin-polarised): 29 s (bands at 22 k-points) and 41 s (bands at 42 k-points) on 16 vCPUs (AMD EPYC).", "Our DFT code, PBEsol+U single point with band energies (18 atoms, 5×5×5 k-mesh, bands at 5 k-points, spin-polarised): 81 s on 4 vCPUs (AMD EPYC).", "Our DFT code, PBEsol+U DFPT permittivity and Born charges with their ground state (18 atoms, 75 k-points, 144-point k-mesh for the field's response in a reduced basis, spin-polarised): 7.5 min on 16 vCPUs (AMD EPYC).", "phono3py and FourPhonon, phonon Boltzmann transport with three-phonon scattering and randomly sampled four-phonon processes, after a fit of force constants to given forces (18 atoms, 490 three-phonon q-points): 3.3 min on 16 vCPUs (AMD EPYC).", "Together these used 21 vCPU-hours."]}}